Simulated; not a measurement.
{"formula": "C20H26Cl6N6O4Pu", "space_group": "P-1", "property": "Bader charges", "method": {"name": "r²SCAN+rVV10, with Bader's analysis of the density", "program": "our DFT code", "known_error": "In our tests on over 100 crystals, our DFT code's and VASP's mean charges of an element differed by 0.01 e in the median, and by about 0.3 e at most, in perchlorates, where our DFT code's match a calculation with all the electrons."}, "notes": ["Sites are numbered by element in the order of the structure's list, and are given only where an element's atoms differ by 0.05 e or more.", "A Bader charge is not an oxidation state: in a salt it's usually smaller, and in an alloy it also counts how the atoms share the space.", "Our own script averages the atoms' charges, and gives any maximum of the density on a bond between two like atoms of a non-metal or metalloid to those atoms.", "The values leave out spin–orbit coupling.", "The remaining notes are on the crystal's structure and ground state.", "The ground state's two gaps alone don't show whether spin–orbit coupling has inverted the bands.", "With spin–orbit coupling a gap in r²SCAN+rVV10 is usually too narrow, unless the bands are inverted, so it needn't be nearer the real one than the gap without."], "caution": "The crystal's structure or ground state is in some doubt; see the notes after the results.", "structure": {"cell": {"a": 6.894, "b": 9.667, "c": 11.393, "alpha": 72.03, "beta": 72.38, "gamma": 77.76}, "sites": [["N", "2i", 0.2384, 0.0153, 0.4317], ["N", "2i", 0.2938, 0.5863, 0.6442], ["N", "2i", 0.3272, 0.3751, 0.012], ["H", "2i", 0.1414, 0.3221, 0.6252], ["H", "2i", 0.1522, 0.7048, 0.8535], ["H", "2i", 0.1895, 0.5638, 0.0686], ["H", "2i", 0.1956, 0.9383, 0.2914], ["H", "2i", 0.2181, 0.6788, 0.4203], ["H", "2i", 0.2314, 0.1242, 0.3765], ["H", "2i", 0.2397, 0.3581, 0.4772], ["H", "2i", 0.286, 0.0806, 0.5763], ["H", "2i", 0.2927, 0.512, 0.5958], ["H", "2i", 0.3283, 0.8303, 0.7125], ["H", "2i", 0.332, 0.3236, 0.105], ["H", "2i", 0.4281, 0.3121, 0.7278], ["H", "2i", 0.4521, 0.1876, 0.9504], ["Pu", "1a", 0, 0, 0], ["C", "2i", 0.221, 0.9069, 0.3859], ["C", "2i", 0.2279, 0.5934, 0.8672], ["C", "2i", 0.234, 0.7646, 0.4581], ["C", "2i", 0.2437, 0.5165, 0.9878], ["C", "2i", 0.2705, 0.7303, 0.58], ["C", "2i", 0.2716, 0.9869, 0.5477], ["C", "2i", 0.2903, 0.8466, 0.6237], ["C", "2i", 0.3009, 0.5222, 0.7687], ["C", "2i", 0.3782, 0.3725, 0.7996], ["C", "2i", 0.3914, 0.3018, 0.9215], ["O", "2i", 0.0668, 0.1081, 0.0754], ["O", "2i", 0.2617, 0.3555, 0.5592], ["Cl", "2i", 0.0792, 0.7668, 0.1832], ["Cl", "2i", 0.2295, 0.3418, 0.3005], ["Cl", "2i", 0.3815, 0.9661, 0.8622]], "relaxed_in": "r²SCAN+rVV10", "starting_structure": "a measured one from the Crystallography Open Database"}, "values": {"mean_charges_e": {"N": -1.37, "H": 0.3, "Pu": 2.54, "C": 0.31, "O": -1.04, "Cl": -0.68}, "charges_of_unlike_sites_e": {"H1": 0.6, "H2": 0.13, "H3": 0.17, "H4": 0.16, "H5": 0.1, "H6": 0.52, "H7": 0.61, "H8": 0.14, "H9": 0.52, "H10": 0.14, "H11": 0.51, "H12": 0.12, "H13": 0.17, "C1": 0.48, "C2": 0.03, "C3": 0.03, "C4": 0.47, "C5": 0.53, "C6": 0.47, "C7": 0.03, "C8": 0.48, "C9": 0.05, "C10": 0.5, "O1": -0.83, "O2": -1.24, "Cl1": -0.65, "Cl2": -0.75, "Cl3": -0.64}, "mean_basin_volumes_Å3": {"N": 13.3, "H": 4.3, "Pu": 15.7, "C": 9.9, "O": 18.8, "Cl": 33.4}}, "ground_state": {"method": "r²SCAN+rVV10", "program": "our DFT code", "energy_above_hull_meV_per_atom": 234, "magnetic_order": "none"}, "notes_on_the_results": {"notes": ["The remaining notes are on the crystal's structure and ground state.", "In our tests on crystals of molecules, so narrow a gap in r²SCAN+rVV10 was typically 25 to 40% narrower than HSE06's, which may itself be too narrow."]}, "run_times": {"this_property": ["Our DFT code, r²SCAN+rVV10 single point with Bader charges (63 atoms, 72 k-points): 2.4 min on 16 vCPUs (Intel Xeon)."]}}